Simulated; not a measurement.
{"formula": "Ba2Bi2O7", "space_group": "Imma", "property": "point defect", "of": {"defect": "interstitial H"}, "method": {"name": "DD-RSH-CAM supercell at one k-point, with the atoms held where r²SCAN left them after a search in PBEsol, and corrected for its size", "program": "VASP 6.6.1, with our DFT code for the band gap and the permittivities, and pydefect 0.10.1 for the correction", "known_error": "Hydrogen's levels were 0.13 eV from measured ones on average in eight semiconductors."}, "notes": ["Charges from +1 to −1 were calculated, in a supercell of 88 atoms whose images lie 11.4 Å apart. There, at one mean-value k-point, away from Γ, VASP relaxed ten defect structures with PBEsol, and then, with r²SCAN, the best at each charge that the defect held. A relaxation stops, often at its first step in the second functional, once it is predicted to gain under 4 meV more in the first or 8 meV in the second, and that gain is counted. One that runs out of steps may have up to 50 meV left. The size correction (after Kumagai and Oba) uses a static permittivity of 16.5 to 19.4 by axis.", "VASP then ran DD-RSH-CAM on two of the defect's structures and on the perfect cell, with the atoms held. Those are the states that were stable in r²SCAN or might become so, and the hybrid hasn't tested any other charge. The valence-band top is the perfect cell's highest level, moved by r²SCAN's step from its k-point to the true top, and the gap of 2.3 eV is DD-RSH-CAM's by our DFT code. These values leave out spin–orbit coupling, which widens the ground state's gap by 0.03 eV. DD-RSH-CAM's share of exact exchange falls from 100% at short range to 19% at long range, which is the inverse of the crystal's electronic permittivity, and is half way between at 0.4 Å.", "Only its likeliest places were calculated, so a lower one may have been missed. Only the nearest neighbours are listed, so longer bonds may be left out."], "caution": "Some of these results are doubtful; see the notes after them.", "structure": {"cell": {"a": 8.011, "b": 11.038, "c": 8.175}, "sites": [["Ba", "4a", 0, 0, 0], ["Ba", "4c", 0.25, 0.25, 0.25], ["Bi", "4b", 0, 0, 0.5], ["Bi", "4d", 0.25, 0.25, 0.75], ["O", "4e", 0, 0.25, 0.8512], ["O", "8h", 0, 0.0915, 0.2851], ["O", "16j", 0.204, 0.1192, 0.5673]], "relaxed_in": "r²SCAN", "starting_structure": "a guess, made by putting other elements into another crystal's structure, and relaxing or resizing it with learned potentials"}, "values": {"host_band_gap_eV": 2.31, "stable_charges": [1, 0], "transition_levels": [{"charges": "+1/0", "above_valence_band_eV": 2.29, "below_conduction_band_eV": 0.01, "kind": "shallow donor"}]}, "ground_state": {"method": "r²SCAN", "program": "our DFT code", "energy_above_hull_meV_per_atom": 0, "magnetic_order": "none"}, "notes_on_the_results": {"notes": ["As the Fermi level rises through the gap, the defect's charge goes from +1 to 0. (+1/0) is shallow: no deeper state of its electron was found, and a hydrogen-like model with a calculated band mass of 0.32 free-electron masses binds it by roughly 0.013 eV. No negative state was found to be stable in the gap.", "Counting from the valence-band top, the study from r²SCAN's energies, in HSE06's gap of 1.4 eV, has (+1/0) shallow, about 0.013 eV from the conduction-band bottom by a hydrogen-like model.", "At a charge of +1, it has 1 O at 0.99 Å.", "In DD-RSH-CAM some of the charge is in a band at a charge of 0, so that state is left out.", "These further numbers aren't settled. A state at a charge of 0 isn't counted, since some of the charge is in a band. If it is counted, then by DD-RSH-CAM's own states, at +1 and 0, (+1/0) lies 0.11 eV inside the conduction band. The energy of so spread an electron depends on the cell. At its one k-point, the perfect crystal's lowest empty level lies 0.44 eV above the conduction-band bottom, and the electron gains up to 0.30 eV by exchange with itself.", "A shallow level's depth isn't the hybrid's own, since the model takes its mass and permittivity from the study in r²SCAN. In our tests on nine oxides of Zn, Cd or main-group metals, DD-RSH-CAM's gap was always wider than the measured one, by 0.7 eV on average. So this gap may be too wide, and levels may lie nearer one edge or both than is given.", "The remaining notes are on the crystal's structure and ground state.", "At its size, the gap in r²SCAN is typically 20 to 40% too narrow, by our tests, and can be under half the real one."]}, "run_times": {"this_property": ["Our DFT code, r²SCAN DFPT permittivity and Born charges with their ground state (22 atoms, 4×4×4 k-mesh, further k-points of its own for the field's response): 86 s on 16 vCPUs (AMD EPYC).", "Our DFT code, RPA@r²SCAN dielectric matrix at one q-point with its ground state (22 atoms, 1 k-point, 1,508 empty bands, 150 eV screening cutoff): 50 s on 16 vCPUs (Intel Xeon).", "Our DFT code, DD-RSH-CAM single point (22 atoms, 48 k-points): 48 min on 16 vCPUs (Intel Xeon).", "Our DFT code, DD-RSH-CAM's screened stand-in single point with band energies (22 atoms, 48 k-points, bands at 3 k-points): 45 min on 16 vCPUs (Intel Xeon).", "Our DFT code, r²SCAN single point (22 atoms, 3×3×3 k-mesh): 15 s on 4 vCPUs (AMD EPYC).", "Our DFT code, HSE06 single point with band energies (22 atoms, 48 k-points, bands at 3 k-points): 19 min on 16 vCPUs (AMD EPYC).", "Our DFT code, r²SCAN single point with band energies (22 atoms, 4×4×4 k-mesh, bands at 4 k-points): 18 s on 4 vCPUs (AMD EPYC).", "Our DFT code, r²SCAN DFPT Γ-point phonons, permittivity and Born charges with their ground state (22 atoms, 4×4×4 k-mesh, further k-points of its own for the field's response): 2.5 min on 16 vCPUs (AMD EPYC).", "pydefect, finite-size charge corrections, 11 runs: 2 to 4 s each on 4 vCPUs, summing to 35 s.", "Its runs, timed or not, include those on the perfect crystal, and the semilocal search for the defect's structures."]}}